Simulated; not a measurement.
{"formula": "GdPS", "space_group": "Pnma", "property": "orbital make-up of the electronic states", "method": {"name": "r²SCAN, with Löwdin's projections of the states", "program": "our DFT code", "known_error": "In our tests on 61 crystals, our DFT code and VASP agreed within 0.05 eV on a centre and 1 point on a share nine times in ten, but another choice of orbitals often changes a share by 10 to 60% of itself, and typically moves a centre by 0.1 eV, or by 0.3 for an early metal's d and 0.7 for a metal's p."}, "notes": ["Our DFT code projects the states on free atoms' orbitals, made orthogonal by Löwdin's method, and our own script averages over energy, so counts and shares are approximate.", "A shell's centre is the mean energy of the middle 80% of its filled states, over all its element's atoms, and its marks are the means around their 10% and 90% points. Its count includes its share of the bonds, so a formally empty shell has one too.", "r²SCAN puts Gd's filled 4f states about 3 eV too high, and its empty ones too low.", "Energies are from the valence-band top, and states are counted down to −12 eV, or −17 for Gd 5d, P 3p and S 3p. A shell may have gaps between its marks, so its centre is a mean and needn't be a level. Weight in a distant band can pull a mark far out, and the centre too.", "The shares of the highest filled and the lowest empty state are means over any states that are degenerate with them. Those within 0.3 eV can differ, since a flatter band nearby can outweigh that state.", "The rest of the states lies in shells that aren't named, such as most elements' outer s, or in no orbital, as between the atoms. Most metals' empty p shells aren't projected on, so their neighbours' counts and shares take in part of that weight.", "The d shell of Gd is wide enough to take in part of the neighbours' states, so its weight in the filled states can be too high.", "These states are calculated without spin–orbit coupling, which would split Gd 4f.", "The remaining notes are on the crystal's structure and ground state.", "r²SCAN can choose the wrong magnetic order, or give one to a crystal that really has none."], "caution": "The crystal's structure or ground state is in some doubt; see the notes after the results.", "values": {"filled_shells": {"Gd 5d": {"electrons_per_atom": 1.9, "centre_eV": null, "lower_mark_eV": null, "upper_mark_eV": -0.9}, "Gd 4f": {"electrons_per_atom": 7.1, "centre_eV": -4.79, "lower_mark_eV": -5.0, "upper_mark_eV": -4.6}, "P 3p": {"electrons_per_atom": 3.5, "centre_eV": null, "lower_mark_eV": null, "upper_mark_eV": -0.8}, "S 3p": {"electrons_per_atom": 4.6, "centre_eV": -2.76, "lower_mark_eV": -4.4, "upper_mark_eV": -1.3}}, "shares_within_0.3_eV_of_the_valence_band_top_percent": {"P 3p": 50, "Gd 5d": 31, "S 3p": 12, "Gd 4f": 4, "the rest": 3}, "shares_within_0.3_eV_of_the_conduction_band_bottom_percent": {"P 3p": 46, "Gd 5d": 30, "Gd 4f": 5, "S 3p": 3, "the rest": 17}, "shares_of_the_highest_filled_state_percent": {"P 3p": 49, "Gd 5d": 34, "S 3p": 11, "Gd 4f": 4, "the rest": 2}, "shares_of_the_lowest_empty_state_percent": {"P 3p": 56, "Gd 5d": 18, "S 3p": 4, "Gd 4f": 3, "the rest": 19}}, "structure": {"cell": {"a": 5.442, "b": 5.391, "c": 16.828}, "sites": [["Gd", "4c", 0.0133, 0.25, 0.1475], ["Gd", "4c", 0.4852, 0.25, 0.8621], ["P", "8d", 0.2011, 0.5408, 0.9971], ["S", "4c", 0.0096, 0.25, 0.317], ["S", "4c", 0.4865, 0.25, 0.6889]], "relaxed_in": "r²SCAN", "starting_structure": "a measured one from the Crystallography Open Database"}, "ground_state": {"method": "r²SCAN", "program": "our DFT code", "energy_above_hull_meV_per_atom": 0, "magnetic_order": "antiferromagnetic"}, "notes_on_the_results": {"notes": ["Part of Gd 5d lies far down, among the s bands, which pull its lower mark down to −11.8 eV, and can pull its centre too, which comes out at −3.80 eV, so neither is given as a value.", "Part of P 3p lies far down, among the s bands, which pull its lower mark down to −8.3 eV, and can pull its centre too, which comes out at −3.37 eV, so neither is given as a value.", "The remaining notes are on the crystal's structure and ground state.", "Learned potentials relaxed some other structures of this formula and put them higher, and DFT didn't calculate them, so one may still be lower.", "At its size, the gap in r²SCAN is typically 20 to 40% too narrow, by our tests, and can be under half the real one."]}, "run_times": {"this_property": ["Our DFT code, r²SCAN single point with density of states (48 atoms, 48 k-points, 256-point k-mesh for the density of states, spin-polarised): 9.9 min on 16 vCPUs (AMD EPYC)."]}}